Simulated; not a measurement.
{"formula": "TlNbOBr4", "space_group": "C2", "property": "piezoelectric response", "method": {"name": "r²SCAN+rVV10, from the Berry phases and stresses of strained cells, the Born charges and the vibrations at Γ, at 0 K, with the response to a field in r²SCAN", "program": "dft", "known_error": "In our tests of r²SCAN on three crystals like wurtzite, d₃₃ was 2 to 20% from the measured one, and a soft crystal's coefficients, or those whose electrons' and atoms' parts largely cancel, can be much further off."}, "notes": ["The coefficients are the independent ones of one domain, in Voigt's notation, with x along a and y in the plane of a and b. e is for a held strain, and d for a free crystal. Both change sign in the inverted crystal.", "The values leave out spin–orbit coupling.", "The remaining notes are on the crystal's structure and ground state.", "The gap of a halide in r²SCAN+rVV10 is typically 25 to 35% too narrow, by our tests."], "values": {"largest_longitudinal_e_C_per_m2": 1.34, "largest_longitudinal_d_pC_per_N": 21.8, "largest_shear_d_pC_per_N": 20.5, "size_of_hydrostatic_d_pC_per_N": 11.3, "largest_longitudinal_g_mV_m_per_N": 183, "largest_thickness_coupling_k2_percent": 22.8, "largest_shear_thickness_coupling_k2_percent": 3.9, "largest_clamped_film_e31f_C_per_m2": 0.26, "largest_harvesting_figure_GPa": 1.0, "e_C_per_m2": {"e14": -0.04, "e16": 0.04, "e21": 0.02, "e22": 1.34, "e23": 0.05, "e25": -0.01, "e34": 0.15, "e36": -0.03}, "d_pC_per_N": {"d14": -2.2, "d16": 2.8, "d21": -5.1, "d22": 21.8, "d23": -5.4, "d25": -0.7, "d34": 8.6, "d36": -1.3}, "elastic_constants_GPa": {"C11": 27.3, "C12": 9.7, "C13": 9.2, "C22": 67.8, "C23": 15.9, "C33": 45.8, "C44": 16.8, "C55": 11.4, "C66": 12.0, "C15": -3.0, "C25": -1.6, "C35": -2.8, "C46": -2.0}}, "structure": {"cell": {"a": 13.062, "b": 3.97, "c": 7.656, "beta": 107.62}, "sites": [["Tl", "2a", 0, 0, 0], ["Nb", "2b", 0, 0.5547, 0.5], ["O", "2b", 0, 0.9997, 0.5], ["Br", "4c", 0.1421, 0.4896, 0.3358], ["Br", "4c", 0.1467, 0.4902, 0.8084]], "relaxed_in": "r²SCAN+rVV10", "starting_structure": "a calculated one from the Materials Project"}, "ground_state": {"method": "r²SCAN+rVV10", "program": "dft", "energy_above_hull_meV_per_atom": 0, "magnetic_order": "none"}, "notes_on_the_results": {"notes": ["The longitudinal e is largest in size along b, at +1.34 C/m². Of that, −0.02 comes from the electrons with the atoms held, and +1.36 from the atoms' shifts, to which the vibration at 694 cm⁻¹ (89% O and 11% Nb, by kinetic energy) gives +1.10.", "A plate's most nearly longitudinal thickness vibration has a coupling k² of up to 22.8%, with the plate's normal along b. Along it, the static permittivity with the cell held is 10.2, and the stiffness against stretching is 68 GPa. A shear thickness vibration's k² is up to 3.9%, with the normal along (x, y, z) = (0.74, 0.59, 0.34). Its motion is along (x, y, z) = (0.78, −0.47, 0.42), with an e of 0.20 C/m² in size and a stiffness at zero field of 14.3 GPa. The static permittivity along that normal is 8.0.", "In a film that its substrate holds in the plane, the transverse coefficient e₃₁,f, which is the charge on its faces for a stretch in the plane, is up to 0.26 C/m² in size, with the film's normal along b. With that normal, e₃₁,f is −0.26 C/m² for a stretch along (x, y, z) = (−0.20, 0.00, 0.98), against −0.16 for one across that. Of the −0.26, +0.06 comes from the electrons with the atoms held, and −0.32 from the atoms' shifts, to which the vibration at 694 cm⁻¹ (89% O and 11% Nb, by kinetic energy) gives −0.22. The harvesting figure e₃₁,f²/ε is up to 1.0 GPa, with the normal along (x, y, z) = (0.89, 0.35, 0.28), where the film's relative permittivity is 7.3.", "In size, the largest longitudinal d is 21.8 pC/N, along b. The largest voltage coefficient g of a plate with electrodes on its faces, which is d over the free crystal's permittivity, both along its normal, is 183 mV m/N, along b. The largest shear coefficient of any cut is 20.5 pC/N in size, with the field along (x, y, z) = (0.52, 0.81, 0.28), and the shear in a plane that contains the field. The hydrostatic coefficient, which is the polarisation that an equal pressure on all sides gives, is 11.3 pC/N in size. For a field along the polar axis, in whichever sense gives the larger result, the least of the three principal strain coefficients is −5.6 pC/N."]}, "run_times": {"this_property": ["r²SCAN+rVV10 finite-difference Γ-point phonons with their ground state (7 atoms, 80 k-points): 54 s on 16 vCPUs (AMD EPYC).", "r²SCAN DFPT permittivity and Born charges with their ground state (7 atoms, 80 k-points, further k-points of its own for the field's response): 17 s on 16 vCPUs (AMD EPYC).", "r²SCAN+rVV10 single point with Berry-phase polarisation, 9 runs (7 atoms, 405 k-points): 9 to 17 s each on 16 vCPUs (AMD EPYC), summing to 2.0 min.", "Together these used 51 vCPU-minutes."]}}